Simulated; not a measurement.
{"formula": "Sr4Ru2O9", "space_group": "P321", "property": "piezoelectric response", "method": {"name": "r²SCAN, from the Berry phases and stresses of strained cells, the Born charges and the vibrations at Γ, at 0 K, with those charges from Berry phases, and with the electronic permittivity in HSE06, in its magnetic order", "program": "dft", "known_error": "In our tests of r²SCAN on three crystals like wurtzite, d₃₃ was 2 to 20% from the measured one, and a soft crystal's coefficients, or those whose electrons' and atoms' parts largely cancel, can be much further off; none of those tests was on a magnet."}, "notes": ["Perturbation theory here doesn't take r²SCAN with spin, so the electronic permittivity, on which k² and g rest in part, is HSE06's. In our tests HSE06's electronic permittivity was 5% below the measured one in MnO, and 7 to 25% below PBEsol+U's in four oxides.", "The coefficients are the independent ones of one domain, in Voigt's notation, with x along a and y in the plane of a and b. e is for a held strain, and d for a free crystal. Both change sign in the inverted crystal.", "The remaining notes are on the crystal's structure and ground state.", "r²SCAN can choose the wrong magnetic order, or give one to a crystal that really has none."], "caution": "Some of these results are doubtful; see the notes after them.", "values": {"largest_longitudinal_e_C_per_m2": 0.03, "largest_longitudinal_d_pC_per_N": 0.3, "largest_shear_d_pC_per_N": 1.0, "size_of_hydrostatic_d_pC_per_N": 0.0, "largest_longitudinal_g_mV_m_per_N": 2.4, "largest_thickness_coupling_k2_percent": 0.0, "largest_shear_thickness_coupling_k2_percent": 0.0, "largest_clamped_film_e31f_C_per_m2": 0.08, "largest_harvesting_figure_GPa": 0.05, "e_C_per_m2": {"e11": 0.03, "e14": -0.05}, "d_pC_per_N": {"d11": 0.3, "d14": -0.9}, "elastic_constants_GPa": {"C11": 170, "C12": 69.4, "C13": 63.6, "C33": 131, "C44": 50.2, "C14": 0.0}}, "structure": {"cell": {"a": 9.653, "c": 8.107}, "sites": [["Sr", "3e", 0.3239, 0, 0], ["Sr", "3f", 0.3491, 0, 0.5], ["Sr", "6g", 0.018, 0.6819, 0.2466], ["Ru", "2c", 0, 0, 0.1717], ["Ru", "2d", "1/3", "2/3", 0.0728], ["Ru", "2d", "1/3", "2/3", 0.4146], ["O", "3e", 0.8456, 0, 0], ["O", "6g", 0.0096, 0.177, 0.7189], ["O", "6g", 0.1623, 0.5155, 0.2456], ["O", "6g", 0.1754, 0.684, 0.961], ["O", "6g", 0.1739, 0.6871, 0.5273]], "relaxed_in": "r²SCAN", "starting_structure": "a calculated one from the Materials Project"}, "ground_state": {"method": "r²SCAN", "program": "dft", "energy_above_hull_meV_per_atom": 0, "magnetic_order": "antiferromagnetic"}, "notes_on_the_results": {"notes": ["The longitudinal e is largest in size along a, at +0.03 C/m². Of that, +0.09 comes from the electrons with the atoms held, and −0.06 from the atoms' shifts, to which the vibration at 102 cm⁻¹ (81% Sr and 13% Ru, by kinetic energy) gives −0.09.", "A plate's most nearly longitudinal thickness vibration has a coupling k² of under 0.1%, however the plate is cut. A shear thickness vibration's k² is under 0.1% in any cut.", "In a film that its substrate holds in the plane, the transverse coefficient e₃₁,f, which is the charge on its faces for a stretch in the plane, is up to 0.08 C/m² in size, with the film's normal along a. With that normal, e₃₁,f is −0.08 C/m² for a stretch along (x, y, z) = (0.00, 0.81, 0.58), against +0.02 for one across that. Of the −0.08, −0.09 comes from the electrons with the atoms held, and +0.01 from the atoms' shifts. The harvesting figure e₃₁,f²/ε is under 0.1 GPa.", "In size, the largest longitudinal d is 0.3 pC/N, along a. The largest voltage coefficient g of a plate with electrodes on its faces, which is d over the free crystal's permittivity, both along its normal, is 2.4 mV m/N, along a. The largest shear coefficient of any cut is 1.0 pC/N in size, with the field along (x, y, z) = (0.00, 0.96, 0.28), and the shear in the plane normal to the field. The crystal isn't polar, so an equal pressure on all sides gives no polarisation.", "No total e here reaches 0.1 C/m², and two programs' values can differ by 0.02 C/m², so e and the figures that follow from it are rough.", "For comparison, the crystal was relaxed again and calculated wholly in PBEsol, with a U of 3.5 eV on Ru. Its volume there is 1.9% smaller. Its gap on the k-mesh is then 1.43 eV. That gives a largest longitudinal e of 0.01 C/m² and d of 0.1 pC/N. That relaxation, and any run in PBEsol with phonons or Berry phases, count in this record's times, but not in its values.", "The remaining notes are on the crystal's structure and ground state.", "Without a U, the gap in r²SCAN of a compound with moments on an open d shell can be several times too narrow.", "The ground state leaves out spin–orbit coupling, which is strong on Ru, and can change or remove the moments, and with them the order and any gap."]}, "run_times": {"this_property": ["r²SCAN finite-difference Γ-point phonons with their ground state (45 atoms, 48 k-points, spin-polarised): 86 min on 16 vCPUs (Intel Xeon).", "r²SCAN single point with Berry-phase polarisation, 51 runs (45 atoms, spin-polarised): from 81 s (80 k-points) to 6.3 min (4×4×4 k-mesh) on 16 vCPUs, summing to 3.2 h.", "HSE06 single point (45 atoms, 18 k-points, spin-polarised): 4.8 min on 16 vCPUs (Intel Xeon).", "HSE06 DFPT permittivity and Born charges with their ground state (45 atoms, 18 k-points, further k-points of its own for the field's response, spin-polarised): 31 min on 32 vCPUs (Intel Xeon).", "PBEsol+U single point (45 atoms, 18 k-points, spin-polarised): 65 s on 4 vCPUs (Intel Xeon).", "PBEsol+U single point (45 atoms, 80 k-points, spin-polarised): 86 s on 16 vCPUs (Intel Xeon).", "PBEsol+U relaxation (45 atoms, 18 k-points, spin-polarised, 6 steps): 35 s on 16 vCPUs (Intel Xeon).", "PBEsol+U single point with band energies, 2 runs (45 atoms, 80 k-points, spin-polarised): 2.4 min (bands at 35 k-points) and 2.5 min (bands at 50 k-points) on 16 vCPUs (Intel Xeon).", "PBEsol+U DFPT Γ-point phonons, permittivity and Born charges with their ground state (45 atoms, 48 k-points, further k-points of its own for the field's response, spin-polarised): 1.8 h on 16 vCPUs (Intel Xeon).", "PBEsol+U single point with Berry-phase polarisation, 5 runs (45 atoms, 4×4×4 k-mesh, spin-polarised): 31 s to 2.4 min each on 16 vCPUs (Intel Xeon), summing to 9.3 min.", "Together these used 124 vCPU-hours."]}}